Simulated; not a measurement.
{"formula": "SrCaMgSbP", "space_group": "Cmc2_1", "property": "dielectric response", "method": {"name": "r²SCAN perturbation theory for the field, and r²SCAN+rVV10 finite displacements for the vibrations, at 0 K", "program": "dft", "known_error": "In our tests against measurements, in r²SCAN, electronic permittivities of main-group and closed-shell compounds were typically 4% too high (65 crystals), and static ones under 20 were 4% off (85, mostly measured at room temperature)."}, "notes": ["In our tests on crystals that have gaps under 1.5 eV and no Pb or Bi, the electronic permittivity was up to 40% off.", "The indices and the reflectance, at normal incidence, hold well below the gap and above the vibrations, and the polarisability is by Clausius and Mossotti's relation. A single permittivity is a mean over directions, and the single index and the reflectance follow from the mean electronic permittivity. The principal indices are listed lowest first, and the birefringence is their spread.", "Tensors have x along a and y in the plane of a and b, and a Born tensor is that of the atom at its site's listed position, with a row for each direction of the field.", "The listed frequencies are harmonic, at Γ and transverse, with each degenerate set given once. Stability away from Γ wasn't calculated.", "The static permittivity is for a cell that keeps its shape, so it leaves out any part from a piezoelectric strain.", "The values leave out spin–orbit coupling.", "The remaining notes are on the crystal's structure and ground state.", "The gap in r²SCAN+rVV10 is typically 20 to 30% too narrow, by our tests."], "caution": "Some of these results are doubtful; see the notes after them.", "values": {"static_permittivity": 14.2, "electronic_permittivity": 7.92, "ionic_permittivity": 6.29, "refractive_index": 2.81, "principal_refractive_indices": [2.77, 2.825, 2.848], "birefringence": 0.078, "reflectance_below_the_gap": 0.226, "electronic_polarisability_Å3_per_formula_unit": 23.6, "static_permittivity_tensor": [[13.3, 0, 0], [0, 14.2, 0], [0, 0, 15.2]], "electronic_permittivity_tensor": [[7.98, 0, 0], [0, 7.68, 0], [0, 0, 8.11]], "born_charges_e": [{"site": "Sr", "mean": 2.39, "tensor": [[2.23, 0, 0], [0, 3.08, 0.35], [0, 0.24, 1.87]]}, {"site": "Ca", "mean": 2.01, "tensor": [[2.22, 0, 0], [0, 1.42, 0.15], [0, 0.05, 2.39]]}, {"site": "Mg", "mean": 1.67, "tensor": [[1.84, 0, 0], [0, 1.41, 0.1], [0, -0.11, 1.77]]}, {"site": "Sb", "mean": -2.89, "tensor": [[-2.98, 0, 0], [0, -2.58, -0.39], [0, -0.04, -3.11]]}, {"site": "P", "mean": -3.19, "tensor": [[-3.31, 0, 0], [0, -3.32, 0.16], [0, 0, -2.92]]}], "infrared_active_frequencies_cm-1": [56, 96, 99, 101, 113, 113, 127, 141, 148, 165, 174, 177, 184, 194, 200, 213, 238, 247, 258, 282, 302, 312], "permittivity_that_each_adds": [0.61, 0.04, 0.36, 0.07, 0.02, 0.0, 1.14, 0.0, 0.05, 0.04, 0.48, 0.0, 0.24, 0.85, 0.34, 0.11, 0.81, 0.31, 0.0, 0.29, 0.01, 0.51], "other_optical_frequencies_cm-1": [85, 111, 155, 168, 312], "highest_polar_longitudinal_frequency_cm-1": 346}, "structure": {"cell": {"a": 4.42, "b": 16.774, "c": 7.64}, "sites": [["Sr", "4a", 0, 0.2158, 0], ["Ca", "4a", 0, 0.0372, 0.3718], ["Mg", "4a", 0, 0.4034, 0.2028], ["Sb", "4a", 0, 0.4323, 0.5782], ["P", "4a", 0, 0.1656, 0.6154]], "relaxed_in": "r²SCAN+rVV10", "starting_structure": "a calculated one from the Open Quantum Materials Database"}, "ground_state": {"method": "r²SCAN+rVV10", "program": "dft", "energy_above_hull_meV_per_atom": 15, "magnetic_order": "none"}, "notes_on_the_results": {"notes": ["The least direct gap is only 1.36 eV in r²SCAN+rVV10, whose gaps are usually too narrow, so the electronic permittivity and the figures that grow with it may be too large. In our tests r²SCAN's ε∞ was 7% above measurement in GaAs, but 29% in Cu₂O, whose band edge has d states.", "Of the 6.29 that the ions add to the mean permittivity, 1.14 comes from the vibration at 127 cm⁻¹ (kinetic energy 50% Sb and 41% Sr), 0.85 from that at 194 cm⁻¹ (62% Ca and 18% P) and 0.81 from that at 238 cm⁻¹ (70% P and 19% Mg). The lowest vibration that adds 0.1 or more is at 56 cm⁻¹ (45% Sb and 44% Sr), and adds 0.61. The polar vibrations' mean frequency, weighted by what each adds and taken over inverse squares, is 125 cm⁻¹.", "The lowest optical vibration's kinetic energy is 45% Sb and 44% Sr, and the highest one's 54% Mg and 45% P."]}, "run_times": {"this_property": ["r²SCAN+rVV10 finite-difference Γ-point phonons with their ground state (10 atoms, 80 k-points): 89 s on 16 vCPUs (AMD EPYC).", "r²SCAN DFPT permittivity and Born charges with their ground state (10 atoms, 80 k-points, further k-points of its own for the field's response): 38 s on 16 vCPUs (AMD EPYC).", "Together these used 34 vCPU-minutes."]}}